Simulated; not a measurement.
{"material": "amorphous SiO₂/largely crystalline HfO₂ with an oxide layer of 75% Sc and 25% Ga", "family": "dipole layers between amorphous silica and largely crystalline hafnia", "design": {"dopant": "Ga", "codopant": "Sc", "share": 75}, "added_cations_1e14_per_cm2": {"Ga": 1.81, "Sc": 5.44}, "method": "Learned potentials made this structure. NEP89 quenched the two films, and PET-MAD relaxed them, and then, with every mass set to 25 u, melted the middle of the stack at 5000 K, held it at 3200 K for 4.5 ps, cooled it to 1400 K in 9 ps and then to 100 K, and relaxed it. r²SCAN at 500 eV (PAW, Γ point, dipole correction) then relaxed it for up to 12 steps, towards 0.12 eV/Å. Atoms tagged 0 stayed where the potentials put them, and those tagged 2 moved as one body. The undoped stacks' and crystalline oxides' values were calculated beforehand in the DFT code, with the same PAW files. A threshold shift is the vacuum step of a blank, which is the same stack with a layer of HfO₂, less this stack's.", "check_against_measurements": "This method missed its check: for six elements, differences between mean shifts were 0.32 V off, where 0.25 was allowed and predicting no change gives 0.44. That supports a large change's direction, and not its size. The other quantities are unchecked. No measured shift was compared for Ga. Measured with Sc alone, in other stacks: −0.05 V for a whole film of its oxide, with fixed charge taken out (Adachi et al., ECS Transactions 11(4), 157, 2007).", "limits": "There is no silicon channel, gate metal or fixed charge, and the layer was put at the interface by hand. The potentials have no explicit long-range electrostatics. PET-MAD's energies favour large dipoles more than r²SCAN's do, so it probably exaggerates differences between layers. The slab's free faces can set its gap. The melt's height is fixed by an assumed volume for each oxide, which the added thickness mostly repeats.", "note": "This is one small glass. Its step scatters from glass to glass by 0.6 to 1.2 V, depending on the layer, so only the mean of many is a prediction. A state's shares are as the DFT code divides it among the atoms, and another division would give other shares.", "zero_of_the_shifts": "The blank only adds HfO₂ to HfO₂, which should shift nothing, yet its vacuum step lies 0.26 ± 0.05 V from that of the stack with no layer, for an unknown cause. So the zero of these shifts is unsure by about that much, and those from the blank were mostly more negative than the measured ones. This layer's mean shift is negative from the blank and positive from the stack with no layer, so the calculation doesn't show which way it moves a threshold.", "threshold_shift_of_all_cells_V": {"mean": -0.206, "standard_error": 0.065, "cells": 125, "mean_from_the_stack_with_no_layer": 0.062}, "r2SCAN": {"vacuum_step_hafnia_less_silica_eV": -1.414, "slab_gap_eV": 4.49, "highest_filled_state_shares": {"O": 0.93, "Si": 0.0, "Hf": 0.01, "Sc": 0.05, "Ga": 0.0}, "lowest_empty_state_shares": {"O": 0.42, "Si": 0.0, "Hf": 0.5, "Sc": 0.06, "Ga": 0.02}, "threshold_shift_V": 0.185, "largest_force_left_eV_per_angstrom": 0.181, "dopants": {"Ga": {"effective_coordination_number": 4.37, "oxygen_bond_angstrom": 1.877, "share_of_its_oxygens_on_Si": 0.33, "share_of_its_oxygens_on_Hf": 0.67}, "Sc": {"effective_coordination_number": 4.29, "oxygen_bond_angstrom": 2.035, "share_of_its_oxygens_on_Si": 0.41, "share_of_its_oxygens_on_Hf": 0.55}}, "Si_O_Si_bridges": 43, "oxygens_on_one_Si": 10, "O_O_bonds": 0}, "structure_from_the_learned_potentials": {"cell_angstrom": [10.5, 10.5, 29.0], "elements": "O Si O O Si Si O O O O O Si O Si O Si O O Si O O O O Si Si O Si O Si O Si O O O Si Si O O Si O O O Si O Si O Si Si Si O O O Si Si O O O Si O O O O O O O Si O O O O O O O O O Hf Hf O O O O O O O O Hf O O O O O O O Hf O O O O O O Hf Hf O O O O Hf O Hf Hf O O O Hf Hf O O O O Hf O O O Hf O Hf O O O Hf Hf Hf O Hf O Hf O Hf Hf Hf Hf O O Hf O O O Sc O Ga O Sc O O O O O O Sc Ga Sc Sc Sc O", "tags": "10000011001001100010110110111100101010111001000100110000111000100000101021221112222212211222121221111221111112211112122111212222222222111122111111111111111111111111", "positions_angstrom": [[8.452, 9.611, 9.84], [5.124, 1.172, 6.379], [5.323, 3.706, 8.717], [8.865, 1.651, 6.082], [7.66, 2.62, 6.601], [10.136, 1.412, 7.052], [10.37, 1.772, 13.493], [3.712, 0.513, 10.466], [8.237, 4.099, 6.348], [4.528, 6.225, 8.723], [6.996, 5.89, 11.408], [8.641, 9.618, 8.209], [7.549, 8.554, 5.357], [4.457, 1.621, 11.327], [4.998, 0.939, 12.676], [0.167, 6.698, 8.743], [8.772, 8.165, 7.507], [3.753, 8.69, 9.184], [2.875, 9.988, 9.57], [9.89, 0.076, 7.93], [9.484, 4.154, 10.23], [3.182, 0.942, 14.809], [0.75, 8.021, 7.947], [8.484, 9.494, 11.469], [1.033, 9.161, 11.984], [2.434, 0.303, 8.242], [6.368, 7.342, 11.324], [4.898, 7.365, 11.96], [0.586, 6.264, 11.786], [3.344, 4.558, 10.104], [5.025, 7.752, 8.767], [9.002, 6.321, 5.538], [5.827, 1.978, 10.498], [10.246, 2.674, 8.08], [2.344, 3.773, 11.035], [6.013, 2.256, 8.914], [9.689, 1.631, 10.765], [3.163, 4.462, 7.319], [10.248, 2.841, 9.761], [1.605, 4.972, 11.857], [7.346, 8.491, 12.011], [3.552, 1.296, 5.998], [1.809, 5.321, 7.017], [1.552, 7.564, 12.314], [9.44, 5.14, 6.567], [1.423, 5.681, 8.57], [2.34, 0.419, 6.633], [9.202, 1.742, 12.347], [8.935, 7.883, 5.898], [7.305, 10.165, 7.484], [1.642, 9.535, 10.531], [3.378, 2.756, 11.82], [4.047, 4.688, 8.711], [1.264, 8.144, 6.398], [5.156, 1.198, 8.017], [0.493, 4.634, 6.297], [6.239, 7.902, 9.793], [4.432, 0.25, 13.984], [8.302, 0.31, 12.51], [9.471, 5.82, 8.044], [0.996, 1.225, 6.227], [10.416, 8.448, 5.494], [9.84, 5.961, 12.71], [2.024, 6.709, 6.151], [6.22, 2.295, 5.889], [6.49, 9.203, 6.436], [7.465, 2.416, 8.205], [5.609, 8.139, 7.291], [0.05, 6.852, 10.337], [2.268, 9.375, 6.11], [1.332, 2.88, 10.173], [5.518, 10.246, 5.701], [4.427, 4.994, 23.593], [2.305, 6.383, 18.015], [6.912, 10.242, 21.825], [8.387, 3.243, 23.212], [9.325, 6.835, 19.502], [5.498, 8.419, 19.765], [8.189, 8.452, 19.675], [1.662, 3.24, 21.826], [4.429, 8.492, 23.59], [6.909, 3.244, 21.83], [9.634, 3.251, 21.625], [4.43, 1.493, 23.59], [5.494, 3.192, 18.024], [5.797, 4.994, 22.12], [4.387, 10.245, 21.633], [5.544, 4.984, 20.048], [8.249, 2.982, 12.662], [1.662, 6.74, 21.829], [1.987, 1.488, 23.64], [9.682, 1.495, 23.578], [2.938, 1.468, 19.742], [0.548, 4.99, 22.112], [5.315, 10.477, 17.876], [7.241, 8.494, 23.641], [1.986, 4.987, 23.642], [0.245, 1.586, 19.888], [2.443, 8.38, 16.345], [5.518, 1.456, 19.961], [1.386, 1.564, 18.098], [0.551, 8.489, 22.109], [4.383, 6.745, 21.634], [2.98, 8.459, 19.461], [9.028, 4.968, 15.788], [0.073, 3.345, 17.91], [6.87, 1.57, 18.084], [5.632, 0.259, 15.104], [6.651, 8.61, 18.072], [0.552, 1.489, 22.109], [7.242, 1.492, 23.64], [7.808, 10.22, 18.054], [5.112, 8.219, 16.675], [9.294, 10.238, 19.517], [4.097, 3.137, 19.53], [1.987, 8.491, 23.64], [4.042, 9.18, 14.039], [6.911, 6.742, 21.83], [1.664, 10.24, 21.824], [3.69, 6.801, 16.444], [4.912, 5.985, 17.892], [2.608, 3.282, 18.035], [9.68, 4.995, 23.586], [9.349, 3.317, 19.53], [9.682, 8.491, 23.581], [8.388, 6.741, 23.213], [4.382, 3.248, 21.635], [9.634, 6.744, 21.624], [7.24, 4.992, 23.643], [3.132, 3.239, 23.219], [8.388, 10.241, 23.21], [5.799, 1.492, 22.118], [9.638, 10.243, 21.624], [3.134, 10.239, 23.216], [0.267, 8.416, 19.978], [6.659, 4.914, 18.388], [2.698, 10.428, 17.824], [3.952, 6.602, 19.603], [3.134, 6.739, 23.219], [5.8, 8.493, 22.118], [4.08, 10.322, 19.516], [7.578, 6.714, 17.776], [0.251, 5.062, 19.893], [1.396, 8.555, 18.137], [0.739, 1.615, 16.079], [1.491, 10.05, 13.217], [7.941, 1.53, 16.145], [3.972, 9.875, 16.328], [3.654, 6.158, 14.656], [1.287, 0.976, 14.413], [7.989, 3.386, 17.888], [9.38, 3.079, 16.182], [8.007, 8.675, 15.753], [0.171, 10.21, 18.07], [8.217, 5.08, 19.738], [2.999, 4.887, 19.996], [10.248, 7.255, 17.689], [8.226, 1.57, 19.627], [7.603, 10.434, 14.985], [1.612, 4.738, 18.657], [3.515, 7.469, 13.217], [8.498, 4.76, 11.822], [8.917, 6.873, 16.192], [9.948, 8.991, 11.894]]}, "structure_after_r2SCAN": {"cell_angstrom": [10.5, 10.5, 29.0], "elements": "O Si O O Si Si O O O O O Si O Si O Si O O Si O O O O Si Si O Si O Si O Si O O O Si Si O O Si O O O Si O Si O Si Si Si O O O Si Si O O O Si O O O O O O O Si O O O O O O O O O Hf Hf O O O O O O O O Hf O O O O O O O Hf O O O O O O Hf Hf O O O O Hf O Hf Hf O O O Hf Hf O O O O Hf O O O Hf O Hf O O O Hf Hf Hf O Hf O Hf O Hf Hf Hf Hf O O Hf O O O Sc O Ga O Sc O O O O O O Sc Ga Sc Sc Sc O", "tags": "10000011001001100010110110111100101010111001000100110000111000100000101021221112222212211222121221111221111112211112122111212222222222111122111111111111111111111111", "positions_angstrom": [[8.435, 9.571, 9.823], [5.124, 1.172, 6.379], [5.323, 3.706, 8.717], [8.865, 1.651, 6.082], [7.66, 2.62, 6.601], [10.136, 1.412, 7.052], [10.372, 1.748, 13.466], [3.606, 0.46, 10.511], [8.237, 4.099, 6.348], [4.528, 6.225, 8.723], [7.028, 5.911, 11.451], [8.641, 9.618, 8.209], [7.549, 8.554, 5.357], [4.474, 1.529, 11.312], [5.132, 0.763, 12.553], [0.167, 6.698, 8.743], [8.772, 8.165, 7.507], [3.753, 8.69, 9.184], [2.836, 9.952, 9.545], [9.89, 0.076, 7.93], [9.55, 4.116, 10.286], [3.255, 1.007, 14.42], [0.75, 8.021, 7.947], [8.484, 9.416, 11.421], [0.991, 8.983, 11.797], [2.434, 0.303, 8.242], [6.341, 7.331, 11.315], [4.848, 7.359, 11.863], [0.545, 6.126, 11.767], [3.339, 4.561, 10.109], [5.025, 7.752, 8.767], [9.002, 6.321, 5.538], [5.822, 1.923, 10.47], [10.246, 2.674, 8.08], [2.388, 3.702, 11.031], [6.013, 2.256, 8.914], [9.749, 1.573, 10.729], [3.163, 4.462, 7.319], [10.297, 2.809, 9.756], [1.568, 4.848, 11.864], [7.293, 8.507, 12.058], [3.552, 1.296, 5.998], [1.809, 5.321, 7.017], [1.526, 7.428, 12.218], [9.44, 5.14, 6.567], [1.423, 5.681, 8.57], [2.34, 0.419, 6.633], [9.215, 1.676, 12.292], [8.935, 7.883, 5.898], [7.305, 10.165, 7.484], [1.538, 9.38, 10.34], [3.432, 2.698, 11.801], [4.047, 4.688, 8.711], [1.264, 8.144, 6.398], [5.156, 1.198, 8.017], [0.493, 4.634, 6.297], [6.264, 7.886, 9.781], [4.442, 0.101, 13.831], [8.381, 0.214, 12.448], [9.471, 5.82, 8.044], [0.996, 1.225, 6.227], [10.416, 8.448, 5.494], [9.834, 5.875, 12.778], [2.024, 6.709, 6.151], [6.22, 2.295, 5.889], [6.49, 9.203, 6.436], [7.465, 2.416, 8.205], [5.609, 8.139, 7.291], [-0.011, 6.748, 10.34], [2.268, 9.375, 6.11], [1.385, 2.825, 10.139], [5.518, 10.246, 5.701], [4.755, 4.094, 23.038], [2.576, 5.472, 17.453], [7.24, 9.343, 21.27], [8.715, 2.344, 22.657], [9.654, 5.944, 18.924], [5.811, 7.493, 19.222], [8.514, 7.562, 19.091], [1.99, 2.34, 21.272], [4.758, 7.592, 23.035], [7.237, 2.344, 21.275], [9.962, 2.352, 21.07], [4.758, 0.593, 23.035], [5.807, 2.3, 17.486], [6.125, 4.094, 21.565], [4.715, 9.345, 21.078], [5.878, 4.106, 19.488], [8.204, 2.871, 12.544], [1.99, 5.84, 21.274], [2.315, 0.588, 23.085], [10.01, 0.595, 23.024], [3.284, 0.548, 19.211], [0.876, 4.091, 21.557], [5.66, 9.507, 17.378], [7.569, 7.594, 23.086], [2.314, 4.088, 23.087], [0.573, 0.711, 19.34], [2.74, 7.44, 15.722], [5.853, 0.553, 19.41], [1.716, 0.667, 17.631], [0.88, 7.589, 21.554], [4.711, 5.846, 21.079], [3.294, 7.539, 18.878], [9.189, 4.162, 15.3], [0.396, 2.646, 17.429], [7.174, 0.691, 17.608], [5.68, -0.232, 14.859], [7.026, 7.741, 17.466], [0.88, 0.59, 21.554], [7.57, 0.592, 23.085], [8.149, 9.382, 17.548], [5.359, 7.265, 16.121], [9.607, 9.358, 18.972], [4.413, 2.244, 18.977], [2.315, 7.591, 23.085], [3.884, 9.054, 13.798], [7.239, 5.843, 21.275], [1.992, 9.341, 21.268], [3.962, 5.833, 15.897], [5.209, 5.029, 17.312], [2.927, 2.364, 17.507], [10.008, 4.096, 23.031], [9.656, 2.471, 19.001], [10.01, 7.592, 23.026], [8.716, 5.842, 22.658], [4.71, 2.349, 21.08], [9.963, 5.844, 21.069], [7.568, 4.093, 23.088], [3.46, 2.339, 22.664], [8.716, 9.342, 22.655], [6.127, 0.593, 21.563], [9.966, 9.344, 21.069], [3.462, 9.339, 22.661], [0.606, 7.486, 19.41], [6.983, 4.035, 17.818], [2.991, 9.512, 17.286], [4.291, 5.702, 19.049], [3.462, 5.839, 22.664], [6.128, 7.594, 21.563], [4.41, 9.373, 18.985], [7.884, 5.826, 17.214], [0.58, 4.219, 19.401], [1.691, 7.648, 17.564], [0.818, 0.859, 15.775], [1.484, 9.951, 12.918], [8.173, 0.68, 15.608], [4.306, 8.918, 15.86], [3.884, 5.526, 14.021], [1.44, 0.803, 14.09], [8.301, 2.481, 17.37], [9.612, 2.257, 15.651], [7.999, 7.9, 15.382], [0.489, 9.304, 17.543], [8.528, 4.212, 19.184], [3.317, 3.99, 19.434], [10.522, 6.406, 17.073], [8.563, 0.703, 19.12], [7.625, 9.682, 14.513], [1.893, 3.83, 18.108], [3.455, 7.2, 13.108], [8.463, 4.676, 11.829], [9.158, 6.054, 15.566], [9.9, 8.794, 11.837]]}, "run_times": ["melt and quench of 2 cells with the learned potential PET-MAD, 64 runs (164 atoms): 4,152 to 5,146 s each on 4 vCPUs (AMD EPYC).", "r²SCAN relaxation, 127 runs (164 atoms): 97 to 1,127 s each on 16 vCPUs (AMD EPYC, Intel Xeon).", "HSE06 single point, 4 runs (164 atoms): 407 to 981 s each on 16 vCPUs (AMD EPYC, Intel Xeon)."]}